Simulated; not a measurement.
{"formula": "FeNbSe2", "space_group": "P2_1/c", "property": "orbital make-up of the electronic states", "method": {"name": "r²SCAN+rVV10, with Löwdin's projections of the states", "program": "our DFT code", "known_error": "In our tests on 61 crystals, our DFT code and VASP agreed within 0.05 eV on a centre and 1 point on a share nine times in ten, but another choice of orbitals often changes a share by 10 to 60% of itself, and typically moves a centre by 0.1 eV, or by 0.3 for an early metal's d and 0.7 for a metal's p."}, "notes": ["Our DFT code projects the states on free atoms' orbitals, made orthogonal by Löwdin's method, and our own script averages over energy, so counts and shares are approximate.", "A shell's centre is the mean energy of the middle 80% of its filled states, over all its element's atoms, and its marks are the means around their 10% and 90% points. Its count includes its share of the bonds, so a formally empty shell has one too.", "Energies are from the Fermi level, and states are counted down to −12 eV, or −17 for Nb 4d and Se 4p. A shell may have gaps between its marks, so its centre is a mean and needn't be a level. Weight in a distant band can pull a mark far out, and the centre too.", "Densities of states are of both spins, and are converged to about 5%, except beside narrow peaks and in dips. Those at the Fermi level are averaged over about 0.1 eV, so beside a steep edge they take in its tail.", "The rest of the states lies in shells that aren't named, such as most elements' outer s, or in no orbital, as between the atoms. Most metals' empty p shells aren't projected on, so their neighbours' counts and shares take in part of that weight.", "These states are calculated without spin–orbit coupling, which would split Se 4p.", "The remaining notes are on the crystal's structure and ground state.", "r²SCAN+rVV10 can give a metal moments that are too large, or that the real one lacks, and can choose the wrong order.", "r²SCAN puts the magnetic metals Cr, Fe and Co too low in energy beside many of their compounds, so this crystal's energy above the hull may be too high."], "caution": "The crystal's structure or ground state is in some doubt; see the notes after the results.", "values": {"filled_shells": {"Fe 3d": {"electrons_per_atom": 6.7, "centre_eV": -2.83, "lower_mark_eV": -5.0, "upper_mark_eV": -0.9}, "Nb 4d": {"electrons_per_atom": 4.3, "centre_eV": -3.01, "lower_mark_eV": null, "upper_mark_eV": -0.6}, "Se 4p": {"electrons_per_atom": 4.4, "centre_eV": -4.07, "lower_mark_eV": -6.0, "upper_mark_eV": -1.7}}, "states_at_the_fermi_level_per_eV_per_atom": 0.19, "mean_states_per_eV_per_atom_in_ranges_from_the_fermi_level": {"−1.5 to 0 eV": 0.58, "−0.3 to 0 eV": 0.37, "0 to 0.3 eV": 0.3, "0 to 1.5 eV": 0.67}, "shares_at_the_fermi_level_percent": {"Nb 4d": 60, "Fe 3d": 20, "Se 4p": 15, "the rest": 5}, "states_at_the_fermi_level_per_eV_per_atom_of_its_element": {"Fe 3d": 0.16, "Nb 4d": 0.47, "Se 4p": 0.058}}, "structure": {"cell": {"a": 7.555, "b": 6.139, "c": 7.927, "beta": 118.05}, "sites": [["Fe", "4e", 0.1239, 0.1375, 0.0667], ["Nb", "4e", 0.0298, 0.533, 0.8295], ["Se", "4e", 0.2226, 0.7511, 0.6498], ["Se", "4e", 0.3089, 0.2368, 0.8975]], "relaxed_in": "r²SCAN+rVV10", "starting_structure": "a calculated one from the Alexandria database"}, "ground_state": {"method": "r²SCAN+rVV10", "program": "our DFT code", "energy_above_hull_meV_per_atom": 152, "magnetic_order": "antiferromagnetic", "kind_of_order_is_decided_in_this_method": false}, "notes_on_the_results": {"notes": ["Part of Nb 4d lies far down, among the s bands, which pull its lower mark down to −7.6 eV, so that isn't given as a value.", "Within 1.5 eV of the Fermi level the density of states, per eV and atom and averaged over about 0.1 eV, is highest (1.09) at +1.20 eV. Within 1.5 eV of the Fermi level it is lowest (0.19) at +0.05 eV.", "The remaining notes are on the crystal's structure and ground state.", "The magnetic order is undecided, since the lowest states are too close to rank with confidence.", "The ground state's bands, in r²SCAN+rVV10, touch or overlap only slightly, and that functional can close a real gap."]}, "run_times": {"this_property": ["Our DFT code, r²SCAN+rVV10 single point with density of states (32 atoms, 90 k-points, 495-point k-mesh for the density of states, spin-polarised): 5.7 min on 16 vCPUs (AMD EPYC)."]}}